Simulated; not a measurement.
{"title": "A matched pair for the selective deposition of HfO₂: HfCl₄, with SiMe₂(NMe₂)₂ as the inhibitor, on oxidised Cu and on SiO₂", "precursor": "HfCl₄ [hafnium tetrachloride]", "inhibitor": "SiMe₂(NMe₂)₂ [bis(dimethylamino)dimethylsilane]", "co-reactant": "H₂O [water]", "series": ["Selective deposition: HfCl₄ [hafnium tetrachloride], after SiMe₂(NMe₂)₂ [bis(dimethylamino)dimethylsilane], on two surfaces. The first is each member in turn, and the second is amorphous SiO₂ with 4.1 OH per nm²", "Selective deposition: HfCl₄ [hafnium tetrachloride], after each inhibitor, on two surfaces. The first is Cu₂O(100) with 5.6 bridging OH per nm² (a model of copper's native oxide), and the second is amorphous SiO₂ with 4.1 OH per nm²"], "method": "Plane-wave PAW DFT, on periodic slabs. Learned potentials quenched any glass and proposed the poses and paths, and r²SCAN+rVV10 refined the lowest, so it gives the structures, bond lengths and charges. The other functionals' energies are single points on those structures, with hybrids only where the slab has a gap. A lower pose or path may exist, and only a few sorts of first reaction were searched. On a layer those were up to three sorts at what is left of the surface, and one attack on the inhibitor.", "known_errors": "Such calculations failed our test of whether they predict a measured selectivity. A kinetic rule, which we fixed beforehand, turned their energies into a call of growth on one surface, on the other, or with no selectivity. It was right for 22 of 50 published cases (44%), where always saying “no selectivity” is right for 25. Of the 25 selective cases it got 6 and had 3 backwards, and it called 9 of the other 25 selective. Where all the functionals agreed it was right for 19 of 38. On 24 further cases it got 11, as does that same guess. This tests the slabs, the energies and that rule together, and says nothing of any one energy's accuracy. The simpler comparisons of rates that are given here weren't tested themselves, and neither they nor the methods' agreement should be read as a forecast of whether or where a film grows. Each surface is one small, ideal patch, which is taken to stay as it is. A rate is that of the most reactive site that was found, however scarce, so a face with few such sites can seem as reactive as one with many. Steps, grain boundaries, dirt, later reactions, the precursor's decomposition in the gas and the growth of nuclei are left out, so a ratio of first steps' rates isn't a film's selectivity. This method's transition states missed our check against measurements: r²SCAN+rVV10 put 18 of 19, mostly of small molecules on silicon and metals, lower against the gas than experiments do, and was off by 0.38 eV on average (76% of their mean size, or 3.7 decades in a rate at 250 °C), and rev-vdW-DF2 by 0.30 eV (59%). A second check judged r²SCAN+rVV10's mean errors by pass marks that we fixed beforehand. Its measurements are mostly of small molecules, and its desorptions mostly of weakly bound ones, near 200 K. The 55 free-energy barriers to desorption from metals were 22% off, mostly too high, which passes, but is no better than guessing one value for all (rev-vdW-DF2 was 30% off, mostly too low, and misses). Without Au and Ag r²SCAN+rVV10's error is 32%, which would miss. The 31 on bare oxides and graphite were 18% off, which passes (rev-vdW-DF2 was 29% off, and misses). The 20 prefactors of desorption were 1.5 decades off, mostly too high, which only just passes, but is no better than guessing one value for all. The 16 free-energy barriers to a first reaction on metals were 26% off, mostly too low, which misses (rev-vdW-DF2 was 26% off, mostly too low, and misses). The 14 free-energy barriers to a layer's decomposition on metals were 51% off, mostly too high, which misses, and is no better than guessing one value for all (rev-vdW-DF2 was 50% off, and misses). The worst was four times too high, in a perfect layer that left its fragments no free site, and 3 more layers gave no value. The 10 chances that a precursor reacts at a collision were 4.2 decades off, too high in 8, which misses, and is no better than guessing one value for all (rev-vdW-DF2 was 4.0 decades off, too high in 8, and misses). About half of those references are our estimates from the dose that saturates a face, whereas the calculation is for its best site. The 12 chances that H₂ or CH₄ reacts at a collision with a metal were 1.6 decades off, too high in 12, which passes (rev-vdW-DF2 was 1.0 decades off, too high in 10, and passes). The 43 full layers' densities were 27% off, which misses. On metals the outcome was right for 42 of 43 molecules that react on heating, and 18 of 27 that leave whole, which misses. Another 5 of its slowest cases hadn't ended. No rate was checked for a precursor of Mo, Ru or Hf, on a native oxide, or for any precursor on a layer. The SiO₂ slab isn't in its lowest form. The values here count from the slab as it was prepared, unless they say otherwise.", "definitions": "Energies are electronic ones, in eV, with no zero-point term. A binding energy, a top and a reaction energy count from the surface and the molecule apart, and are negative where they lie lower. A reaction's top is its highest saddle, or what stands in for one, and its products may lie higher still. Its barrier is that top above the whole molecule's bound state, as it's given. No barrier was searched between that state and the gas or a path's start, so the desorption barrier is taken as the binding's size. A reaction's values are those of the site where its path was followed, and its product may lie lower at another. A table of the fastest reaction's rates takes each method's own fastest at each temperature. But on a layer each reaction's way in from the gas was followed too, and gives the top where it's the harder step. A layer's loss counts from the intact layer, with any co-reactant apart. It's that of one of the better-held molecules, so a weaker one may go sooner, and the last ones later. A method that has no value for it is given r²SCAN+rVV10's in the fates. Those and the uptakes are a freshly dosed layer's, before any co-reactant. A star marks what is bound to the surface, and ·H a molecule or ligand that has taken up a hydrogen.", "rates": {"about": "Rates are by transition-state theory, from each named method's energies on r²SCAN+rVV10's structures, with a value for each temperature. The spread is the range of the methods' logarithms. rev-vdW-DF2 and optB88-vdW are close kin, so their agreement shows little. Gases are ideal, with their translation, rigid rotation, symmetry number and spin. Calculated vibrations are r²SCAN+rVV10's harmonic ones, of the whole molecule and of the surface's light atoms that it engages. A small imaginary one counts as real, and any under 50 cm⁻¹ is raised to that. Vibrations from the clean face are r²SCAN+rVV10's harmonic ones for the same sort of state without the inhibitor, so they leave out any entropy that crowding takes. Estimated vibrations come from a rule of ours, which turns a gas's rigid motions into soft vibrations and is fitted to calculated ones, so their prefactors are only typical ones. On 919 calculated states, most of them outside that fit, it misses the free energy's thermal part by 12% on average (about 13-fold in a rate at 280 °C), and by far more with bulky ligands, so it's shifted to match a like calculated state where there is one. Every site is taken to cover 0.2 nm², to match the calculated one, to ignore its neighbours and to trap each molecule that strikes it while it's empty. Desorption follows from that by detailed balance. “At once” marks a constant over kT/h, about 10¹³ s⁻¹, where this theory fails and no spread is given. A reaction's rate is how fast an unreacted site is converted for good, if that were its only reaction. A product can fall back until its by-product leaves, or until a further step uses it up, which is assumed to take a second. Only the time that a site spends unreacted is counted, so a rate can exceed that step's. A layer's group that leaves as a molecule counts as lost only once it's in the gas. The rate includes the wait for a molecule, so it can't exceed the collisions, and methods that all reach that limit may still differ on the barrier. Tunnelling, other conformers and a weakly bound molecule's free gliding are left out, so the spread isn't the whole error. These are single steps on an ideal face, and not rates of growth.", "celsius": [150, 250, 350], "pressures_Pa": {"precursor": 10, "inhibitor": 100, "co-reactant": 100}}, "surfaces": {"oxidised Cu": {"is": "Cu₂O(100) with 5.6 bridging OH per nm² (a model of copper's native oxide)", "note": "A real native oxide is disordered, can have Cu(II) at its top, and has the metal beneath it. This slab has none of those, and no Cu that lacks a bond.", "slab's_band_edges_from_the_vacuum_eV": {"r²SCAN+rVV10": {"highest_filled": -4.15, "lowest_empty": -3.0}, "HSE06-D3(BJ)": {"highest_filled": -4.9, "lowest_empty": -2.5}}}, "SiO₂": {"is": "amorphous SiO₂ with 4.1 OH per nm²", "note": "This is one patch of 1.5 nm² of one glass, whose sites differ from each other and from other patches'. It has strained small rings, and hollows about 5 Å deep.", "slab's_band_edges_from_the_vacuum_eV": {"r²SCAN+rVV10": {"highest_filled": -8.15, "lowest_empty": -1.93}, "HSE06-D3(BJ)": {"highest_filled": -9.09, "lowest_empty": -1.75}}}}, "precursor_on_the_clean_surfaces": {"oxidised Cu": {"cell": "1.43 nm², 120 atoms before the gas, 1×1 k-points and 540 eV", "whole_molecule": {"held_by": "2 bonds between its Hf and the face's O and 2 hydrogen bonds between its Cl and the face's H", "shortest_distances_Å": {"its Hf to the face's O": 2.3, "its Cl to the face's H": 2.31}, "its_most_stretched_bond": "Hf–Cl, by 6%", "bader_charge_of_the_bound_molecule_e": -0.11, "binding_energy_eV": {"r²SCAN+rVV10": -1.81, "rev-vdW-DF2": -1.35, "optB88-vdW": -1.54, "HSE06-D3(BJ)": -1.92, "spread": "0.57 eV (31%)"}, "vibrations": "calculated", "desorption": {"log10_prefactor_per_second_at_250_C": 17.1, "log10_rate_constant_per_second": {"r²SCAN+rVV10": [-3.2, 0.7, 3.3], "rev-vdW-DF2": [2.3, 5.2, 7.1], "optB88-vdW": [0.0, 3.3, 5.5], "HSE06-D3(BJ)": [-4.5, -0.3, 2.5], "spread": [6.8, 5.5, 4.6]}}}, "fastest_reaction_by_r²SCAN+rVV10_at_250_C": {"equation": "O–H* + HfCl₄ → O–HfCl₃* + HCl", "sort": "exchange of its Cl with the face's O–H", "lengths_at_its_top_Å": {"O–H, parting": 1.74, "H–Cl, forming": 1.33, "Hf–O, forming": 2.01}, "reaction_energy_with_the_by_product_in_the_gas_eV": {"r²SCAN+rVV10": -0.87, "rev-vdW-DF2": -0.58, "optB88-vdW": -0.71, "HSE06-D3(BJ)": -0.97, "spread": "0.39 eV (45%)"}, "desorption_barrier_of_the_by_product_eV": "The products lie under 0.1 eV higher apart than where the path ended, which may be a strained state.", "vibrations": "calculated and estimated", "log10_prefactor_per_second_at_250_C": 13.2}, "other_reactions": [{"equation": "HfCl₄ → HfCl₃* + Cl*, with one of the face's OH pulled off it and onto the Hf", "r²SCAN+rVV10": {"reaction_energy_eV": -2.0}, "notes_on_the_results": {"doubts": ["At 250 °C its product mostly falls back.", "A path with a saddle 0.17 eV lower was passed over, for its poorer product or its other stages."]}}]}, "SiO₂": {"cell": "1.45 nm², 101 atoms before the gas, 1×1 k-points and 540 eV", "whole_molecule": {"held_by": "2 bonds between its Hf and the face's O and 2 hydrogen bonds between its Cl and the face's H", "shortest_distances_Å": {"its Hf to the face's O": 2.32, "its Cl to the face's H": 2.36}, "its_most_stretched_bond": "Hf–Cl, by 6%", "bader_charge_of_the_bound_molecule_e": -0.04, "binding_energy_eV": {"r²SCAN+rVV10": -1.32, "rev-vdW-DF2": -1.03, "optB88-vdW": -1.28, "HSE06-D3(BJ)": -1.36, "ωB97M-V": -1.44, "spread": "0.41 eV (31%)"}, "vibrations": "calculated", "desorption": {"log10_prefactor_per_second_at_250_C": 17.4, "log10_rate_constant_per_second": {"r²SCAN+rVV10": [3.0, 5.7, 7.6], "rev-vdW-DF2": [6.4, 8.5, 9.9], "optB88-vdW": [3.5, 6.2, 8.0], "HSE06-D3(BJ)": [2.5, 5.4, 7.3], "ωB97M-V": [1.6, 4.6, 6.7], "spread": [4.8, 3.9, 3.2]}}}, "fastest_reaction_by_r²SCAN+rVV10_at_250_C": {"equation": "O–H* + HfCl₄ → O–HfCl₃* + HCl", "sort": "exchange of its Cl with the face's O–H", "lengths_at_its_top_Å": {"O–H, parting": 1.39, "H–Cl, forming": 1.43, "Hf–O, forming": 2.1}, "reaction_energy_with_the_by_product_in_the_gas_eV": {"r²SCAN+rVV10": -0.56, "rev-vdW-DF2": -0.43, "optB88-vdW": -0.59, "HSE06-D3(BJ)": -0.66, "ωB97M-V": -0.67, "spread": "0.24 eV (43%)"}, "desorption_barrier_of_the_by_product_eV": {"r²SCAN+rVV10": 0.5, "rev-vdW-DF2": 0.4, "optB88-vdW": 0.49, "HSE06-D3(BJ)": 0.43, "ωB97M-V": 0.49, "spread": "0.10 eV (20%)"}, "vibrations": "calculated", "log10_prefactor_per_second_at_250_C": 12.5}}}, "inhibitor_on_the_clean_surfaces": {"oxidised Cu": {"cell": "1.43 nm², 120 atoms before the gas, 1×1 k-points and 540 eV", "whole_molecule": {"held_by": "2 hydrogen bonds between its N and the face's H", "shortest_distances_Å": {"its N to the face's H": 1.83}, "bader_charge_of_the_bound_molecule_e": 0.06, "binding_energy_eV": {"r²SCAN+rVV10": -1.06, "rev-vdW-DF2": -0.87, "optB88-vdW": -1.11, "HSE06-D3(BJ)": -1.1, "spread": "0.24 eV (23%)"}, "vibrations": "calculated", "desorption": {"log10_prefactor_per_second_at_250_C": 19.3, "log10_rate_constant_per_second": {"r²SCAN+rVV10": [7.8, 10.0, 11.5], "rev-vdW-DF2": [10.1, 11.9, 13.1], "optB88-vdW": [7.3, 9.6, 11.1], "HSE06-D3(BJ)": [7.4, 9.7, 11.2], "spread": [2.8, 2.3, 2.0]}}}, "fastest_reaction_by_r²SCAN+rVV10_at_250_C": {"equation": "O–H* + SiMe₂(NMe₂)₂ → O–SiMe₂(NMe₂)* + HNMe₂", "sort": "exchange of its NMe₂ with the face's O–H", "lengths_at_its_top_Å": {"O–H, parting": 1.78, "H–N, forming": 1.04, "Si–O, forming": 2.31}, "desorption_barrier_of_the_by_product_eV": {"r²SCAN+rVV10": 0.44, "rev-vdW-DF2": 0.37, "optB88-vdW": 0.49, "HSE06-D3(BJ)": 0.48, "spread": "0.12 eV (27%)"}, "vibrations": "calculated", "log10_prefactor_per_second_at_250_C": 12.2}, "other_reactions": [{"equation": "SiMe₂(NMe₂)₂ → SiMe₂(NMe₂)* + NMe₂*, with further changes of bonds", "doubts": ["Some of these results are doubtful; see the notes after them."], "r²SCAN+rVV10": {"reaction_energy_eV": -1.73}, "notes_on_the_results": {"doubts": ["One of its bonds parts where no saddle was located, so its saddle is that of another stage.", "Bonds other than its own changed too, and the energies include that."]}}]}, "SiO₂": {"cell": "1.45 nm², 101 atoms before the gas, 1×1 k-points and 540 eV", "whole_molecule": {"held_by": "2 hydrogen bonds between its N and the face's H", "shortest_distances_Å": {"its N to the face's H": 1.6}, "bader_charge_of_the_bound_molecule_e": 0.17, "binding_energy_eV": {"r²SCAN+rVV10": -1.3, "rev-vdW-DF2": -1.23, "optB88-vdW": -1.45, "HSE06-D3(BJ)": -1.28, "ωB97M-V": -1.21, "spread": "0.24 eV (18%)"}, "vibrations": "calculated", "desorption": {"log10_prefactor_per_second_at_250_C": 20.2, "log10_rate_constant_per_second": {"r²SCAN+rVV10": [5.7, 8.5, 10.3], "rev-vdW-DF2": [6.5, 9.1, 10.9], "optB88-vdW": [3.9, 7.0, 9.1], "HSE06-D3(BJ)": [5.9, 8.6, 10.4], "ωB97M-V": [6.7, 9.3, 11.0], "spread": [2.8, 2.3, 1.9]}}}, "fastest_reaction_by_r²SCAN+rVV10_at_250_C": {"equation": "O–H* + SiMe₂(NMe₂)₂ → O–SiMe₂(NMe₂)* + HNMe₂", "sort": "exchange of its NMe₂ with the face's O–H", "lengths_at_its_top_Å": {"O–H, parting": 1.95, "H–N, forming": 1.02, "Si–O, forming": 2.2}, "desorption_barrier_of_the_by_product_eV": {"r²SCAN+rVV10": 0.41, "rev-vdW-DF2": 0.37, "optB88-vdW": 0.54, "HSE06-D3(BJ)": 0.41, "ωB97M-V": 0.45, "spread": "0.17 eV (41%)"}, "vibrations": "calculated", "log10_prefactor_per_second_at_250_C": 11.3}}}, "inhibitor_layers": {"oxidised Cu": {"form": "a layer of SiC₄H₁₂N from SiMe₂(NMe₂)₂, held by Si–O bonds, in place of some of the face's H (SiMe₂(NMe₂)₂ + H* → SiC₄H₁₂N* + C₂H₇N)", "molecules_in_the_cell": 2, "molecules_per_nm2": 1.4, "height_Å": 3.9, "bonds_to_the_face": {"Si–O": {"for_each_molecule": 1.0, "mean_Å": 1.64}}, "hydrogen_bonds": {"the face's O–H to its N": {"for_each_molecule": 1.0, "mean_Å": 2.0}}, "share_of_the_face_hidden_from_above": 0.59, "widest_opening_from_above_Å": 3.9, "widest_opening_with_one_missing_Å": 8.7, "face's_protons_left_in_the_cell": {"O–H": 6}, "energy_of_adding_the_first_eV": {"r²SCAN+rVV10": -1.23, "rev-vdW-DF2": -1.04, "optB88-vdW": -1.22, "HSE06-D3(BJ)": -1.37, "spread": "0.33 eV (27%)"}, "loss_by_heat": {"equation": "C₄H₁₂NOSi* + H* → C₄H₁₃NOSi", "doubts": ["Some of these results are doubtful; see the notes after them."], "note": "In r²SCAN+rVV10 its top is crossed far faster than this, and the rate is set by the escape of what leaves.", "reaction_energy_with_the_by_product_adsorbed_eV": {"r²SCAN+rVV10": 1.8, "rev-vdW-DF2": 1.85, "optB88-vdW": 1.93, "HSE06-D3(BJ)": 2.49, "spread": "0.69 eV (38%)"}, "reaction_energy_with_the_by_product_in_the_gas_eV": {"r²SCAN+rVV10": 3.55, "rev-vdW-DF2": 3.21, "optB88-vdW": 3.52, "HSE06-D3(BJ)": 4.46, "spread": "1.25 eV (35%)"}, "vibrations": "calculated", "log10_rate_per_molecule_per_second": {"r²SCAN+rVV10": [-21.8, -13.9, -8.6], "rev-vdW-DF2": [-17.7, -10.6, -5.8], "optB88-vdW": [-21.5, -13.7, -8.4], "HSE06-D3(BJ)": [-32.6, -22.6, -15.9], "spread": [14.9, 12.0, 10.1]}, "notes_on_the_results": {"doubts": ["A stretch of its way has no located saddle, and a higher one may lie there.", "Its saddle is very loose, or another motion's."]}}, "loss_by_H₂O": {"equation": "C₄H₁₂NOSi* + H₂O → C₄H₁₃NOSi + OH*", "doubts": ["Some of these results are doubtful; see the notes after them."], "reaction_energy_with_the_by_product_in_the_gas_eV": {"r²SCAN+rVV10": 0.82, "rev-vdW-DF2": 0.71, "optB88-vdW": 0.92, "HSE06-D3(BJ)": 1.03, "spread": "0.32 eV (39%)"}, "vibrations": "calculated", "log10_rate_per_molecule_per_second": {"r²SCAN+rVV10": [-7.4, -5.4, -4.1], "rev-vdW-DF2": [-8.1, -6.0, -4.6], "optB88-vdW": [-8.0, -6.0, -4.5], "HSE06-D3(BJ)": [-13.9, -10.7, -8.5], "spread": [6.5, 5.3, 4.4]}, "notes_on_the_results": {"doubts": ["Its saddle is very loose, or another motion's."]}}}, "SiO₂": {"form": "a layer of SiC₄H₁₂N from SiMe₂(NMe₂)₂, held by Si–O bonds, in place of some of the face's H (SiMe₂(NMe₂)₂ + H* → SiC₄H₁₂N* + C₂H₇N)", "molecules_in_the_cell": 3, "molecules_per_nm2": 2.1, "height_Å": 3.8, "bonds_to_the_face": {"Si–O": {"for_each_molecule": 1.0, "mean_Å": 1.68}}, "share_of_the_face_hidden_from_above": 0.74, "widest_opening_from_above_Å": 4.0, "widest_opening_with_one_missing_Å": 6.1, "face's_protons_left_in_the_cell": {"O–H": 3}, "energy_of_adding_the_first_eV": {"r²SCAN+rVV10": -1.47, "rev-vdW-DF2": -1.4, "optB88-vdW": -1.56, "HSE06-D3(BJ)": -1.49, "ωB97M-V": -1.41, "spread": "0.16 eV (11%)"}, "loss_by_heat": {"equation": "C₄H₁₂NOSi* + H* → C₄H₁₃NOSi", "doubts": ["Some of these results are doubtful; see the notes after them."], "reaction_energy_with_the_by_product_in_the_gas_eV": {"r²SCAN+rVV10": 2.52, "rev-vdW-DF2": 2.26, "optB88-vdW": 2.59, "HSE06-D3(BJ)": 2.54, "ωB97M-V": 2.56, "spread": "0.33 eV (13%)"}, "vibrations": "calculated", "log10_rate_per_molecule_per_second": {"r²SCAN+rVV10": [-11.2, -6.6, -3.4], "rev-vdW-DF2": [-9.2, -4.9, -2.0], "optB88-vdW": [-10.5, -5.7, -2.6], "HSE06-D3(BJ)": [-10.9, -6.3, -3.2], "ωB97M-V": [-10.9, -6.3, -3.2], "spread": [2.0, 1.7, 1.4]}, "notes_on_the_results": {"doubts": ["Another proposed path, which might be lower, came to nothing in DFT.", "A path with a saddle 0.22 eV lower was passed over, for its poorer product or its other stages.", "The layer is crowded, in that its weakest molecule gains 0.5 eV less than a lone one in r²SCAN+rVV10. Any one molecule's loss can relieve that, so a fast loss may only thin the layer."]}}, "loss_by_H₂O": {"equation": "C₄H₁₂NSi* + H₂O → C₄H₁₃NOSi + H*", "doubts": ["Some of these results are doubtful; see the notes after them."], "reaction_energy_with_the_by_product_in_the_gas_eV": {"r²SCAN+rVV10": 0.35, "rev-vdW-DF2": 0.25, "optB88-vdW": 0.52, "HSE06-D3(BJ)": 0.47, "ωB97M-V": 0.52, "spread": "0.27 eV (77%)"}, "vibrations": "calculated", "log10_rate_per_molecule_per_second": {"r²SCAN+rVV10": [-10.5, -8.3, -6.8], "rev-vdW-DF2": [-10.3, -8.2, -6.7], "optB88-vdW": [-10.3, -8.2, -6.7], "HSE06-D3(BJ)": [-11.8, -9.4, -7.7], "ωB97M-V": [-11.7, -9.3, -7.7], "spread": [1.5, 1.2, 1.0]}, "notes_on_the_results": {"doubts": ["The layer is crowded, in that its weakest molecule gains 0.5 eV less than a lone one in r²SCAN+rVV10. Any one molecule's loss can relieve that, so a fast loss may only thin the layer."]}}}}, "precursor_on_a_full_layer": {"oxidised Cu": {"cell": "1.43 nm², with 154 atoms in the slab and its layer, 1×1 k-points and a cutoff of 540 eV", "whole_molecule": {"held_by": "bonding of its Hf to the face's O", "shortest_distances_Å": {"its Hf to the face's O": 2.29}, "height_of_its_Hf_above_the_undisturbed_layer's_highest_heavy_atom_Å": -1.3, "bader_charge_of_the_bound_molecule_e": -0.12, "binding_energy_eV": {"r²SCAN+rVV10": -1.78, "rev-vdW-DF2": -1.21, "optB88-vdW": -1.44, "HSE06-D3(BJ)": -1.69, "spread": "0.57 eV (32%)"}, "vibrations": "estimated", "desorption": {"log10_prefactor_per_second_at_250_C": 17.5, "log10_rate_constant_per_second": {"r²SCAN+rVV10": [-3.7, 0.3, 3.1], "rev-vdW-DF2": [3.1, 5.8, 7.7], "optB88-vdW": [0.3, 3.6, 5.8], "HSE06-D3(BJ)": [-2.6, 1.2, 3.8], "spread": [6.8, 5.5, 4.6]}}}, "fastest_reaction_by_r²SCAN+rVV10_at_250_C": {"equation": "O–H* + HfCl₄ → O–HfCl₃* + HCl", "sort": "exchange of its Cl with the face's O–H", "lengths_at_its_top_Å": {"O–H, parting": 1.69, "H–Cl, forming": 1.36, "Hf–O, forming": 1.99}, "reaction_energy_with_the_by_product_in_the_gas_eV": {"r²SCAN+rVV10": -0.67, "rev-vdW-DF2": -0.28, "optB88-vdW": -0.45, "HSE06-D3(BJ)": -0.66, "spread": "0.39 eV (58%)"}, "desorption_barrier_of_the_by_product_eV": {"r²SCAN+rVV10": 0.18, "rev-vdW-DF2": 0.11, "optB88-vdW": 0.17, "HSE06-D3(BJ)": 0.06, "spread": "0.12 eV (67%)"}, "vibrations": "calculated and estimated", "log10_prefactor_per_second_at_250_C": 13.1}, "other_reactions": [{"equation": "HfCl₄ → HfCl₃* + Cl*", "doubts": ["Some of these results are doubtful; see the notes after them."], "notes_on_the_results": {"doubts": ["It rises to its products, with no saddle.", "At 250 °C its product mostly falls back.", "Other bonds changed too, or an inhibitor was pushed up, and the energies include that."]}}, {"equation": "O–[C₄H₁₂NSi]* + HfCl₄ → O–HfCl₃* + [C₄H₁₂NSi]Cl, where the inhibitor's group is in square brackets", "doubts": ["Some of these results are doubtful; see the notes after them."], "r²SCAN+rVV10": {"reaction_energy_with_the_by_product_in_the_gas_eV": -0.27}, "notes_on_the_results": {"doubts": ["Other bonds changed too, or an inhibitor was pushed up, and the energies include that."]}}]}, "SiO₂": {"cell": "1.45 nm², with 152 atoms in the slab and its layer, 1×1 k-points and a cutoff of 540 eV", "whole_molecule": {"held_by": "bonding of its Hf to the face's O, bonding of its Hf to an inhibitor's N and hydrogen bonding of its Cl to the face's H", "shortest_distances_Å": {"its Cl to the face's H": 2.38, "its Hf to an inhibitor's N": 2.51, "its Hf to the face's O": 2.29}, "height_of_its_Hf_above_the_undisturbed_layer's_highest_heavy_atom_Å": -0.4, "bader_charge_of_the_bound_molecule_e": -0.09, "binding_energy_eV": {"r²SCAN+rVV10": -1.1, "rev-vdW-DF2": -0.74, "optB88-vdW": -1.0, "HSE06-D3(BJ)": -1.06, "ωB97M-V": -1.35, "spread": "0.61 eV (55%)"}, "vibrations": "estimated", "desorption": {"log10_prefactor_per_second_at_250_C": 17.4, "log10_rate_constant_per_second": {"r²SCAN+rVV10": [4.7, 7.1, 8.8], "rev-vdW-DF2": [8.9, 10.5, 11.6], "optB88-vdW": [5.8, 8.1, 9.6], "HSE06-D3(BJ)": [5.1, 7.4, 9.0], "ωB97M-V": [1.6, 4.7, 6.7], "spread": [7.3, 5.8, 4.9]}}}}}, "precursor_on_a_layer_with_one_molecule_missing": {"oxidised Cu": {"cell": "1.43 nm², with 137 atoms in the slab and its layer, 1×1 k-points and a cutoff of 540 eV", "whole_molecule": {"held_by": "bonding of its Hf to the face's O and hydrogen bonding of its Cl to the face's H", "shortest_distances_Å": {"its Cl to the face's H": 2.3, "its Hf to the face's O": 2.29}, "height_of_its_Hf_above_the_undisturbed_layer's_highest_heavy_atom_Å": -1.2, "bader_charge_of_the_bound_molecule_e": -0.12, "binding_energy_eV": {"r²SCAN+rVV10": -1.91, "rev-vdW-DF2": -1.43, "optB88-vdW": -1.66, "HSE06-D3(BJ)": -2.01, "spread": "0.58 eV (30%)"}, "vibrations": "estimated", "desorption": {"log10_prefactor_per_second_at_250_C": 17.1, "log10_rate_constant_per_second": {"r²SCAN+rVV10": [-5.1, -0.8, 2.0], "rev-vdW-DF2": [0.6, 3.7, 5.9], "optB88-vdW": [-2.2, 1.5, 4.0], "HSE06-D3(BJ)": [-6.3, -1.8, 1.2], "spread": [6.9, 5.5, 4.7]}}}, "other_reactions": [{"equation": "HfCl₄ → HfCl₃* + Cl*", "doubts": ["Some of these results are doubtful; see the notes after them."], "notes_on_the_results": {"doubts": ["Its top is a constrained structure, and no saddle.", "At 250 °C its product mostly falls back.", "No top was located before its product, and none is given. A constrained structure beyond that product stands in for one in its rates, which would be about the same without it."]}}, {"equation": "O–[C₄H₁₂NSi]* + HfCl₄ → O–HfCl₃* + [C₄H₁₂NSi]Cl, where the inhibitor's group is in square brackets", "r²SCAN+rVV10": {"reaction_energy_with_the_by_product_in_the_gas_eV": -0.35}}]}, "SiO₂": {"cell": "1.45 nm², with 135 atoms in the slab and its layer, 1×1 k-points and a cutoff of 540 eV", "whole_molecule": {"held_by": "bonding of its Hf to the face's O, bonding of its Hf to an inhibitor's N and hydrogen bonding of its Cl to the face's H", "shortest_distances_Å": {"its Cl to the face's H": 2.46, "its Hf to an inhibitor's N": 2.49, "its Hf to the face's O": 2.26}, "height_of_its_Hf_above_the_undisturbed_layer's_highest_heavy_atom_Å": -0.7, "bader_charge_of_the_bound_molecule_e": -0.1, "binding_energy_eV": {"r²SCAN+rVV10": -1.16, "rev-vdW-DF2": -0.82, "optB88-vdW": -1.07, "HSE06-D3(BJ)": -1.2, "ωB97M-V": -1.4, "spread": "0.58 eV (50%)"}, "vibrations": "estimated", "desorption": {"log10_prefactor_per_second_at_250_C": 18.0, "log10_rate_constant_per_second": {"r²SCAN+rVV10": [4.1, 6.8, 8.5], "rev-vdW-DF2": [8.1, 10.0, 11.3], "optB88-vdW": [5.1, 7.6, 9.2], "HSE06-D3(BJ)": [3.6, 6.4, 8.2], "ωB97M-V": [1.2, 4.4, 6.6], "spread": [6.9, 5.6, 4.7]}}}, "fastest_reaction_by_r²SCAN+rVV10_at_250_C": {"equation": "O–H* + HfCl₄ → O–HfCl₃* + HCl", "doubts": ["Some of these results are doubtful; see the notes after them."], "sort": "exchange of its Cl with the face's O–H", "lengths_at_its_top_Å": {"O–H, parting": 2.2, "H–Cl, forming": 1.32, "Hf–O, forming": 2.01}, "reaction_energy_with_the_by_product_in_the_gas_eV": {"r²SCAN+rVV10": -0.53, "rev-vdW-DF2": -0.35, "optB88-vdW": -0.58, "HSE06-D3(BJ)": -0.57, "ωB97M-V": -0.74, "spread": "0.39 eV (74%)"}, "vibrations": "from the clean face and estimated", "log10_prefactor_per_second_at_250_C": 13.1, "notes_on_the_results": {"doubts": ["Its saddle is so flat that the precursor's and the reacting atoms' vibrations show no unstable mode, so it may be only a shoulder.", "In the learned potential its products didn't keep the equation's bonds while they lay together on the surface, so only their energy apart is given.", "The search met a form of the layer that lies 0.30 eV below the one that it was given, and its energies count from that."]}}, "other_reactions": [{"equation": "O–[C₄H₁₂NSi]* + HfCl₄ → O–HfCl₃* + [C₄H₁₂NSi]Cl, where the inhibitor's group is in square brackets", "r²SCAN+rVV10": {"reaction_energy_with_the_by_product_in_the_gas_eV": 0.0}, "notes_on_the_results": {"doubts": ["The search met a form of the layer that lies 0.30 eV below the one that it was given, and its energies count from that."]}}], "notes_on_the_results": {"doubts": ["The search met a form of the layer that lies 0.30 eV below the one that it was given, and its energies count from that."]}}}, "comparison": {"about": "These are calculated steps on ideal slabs, and no forecast of whether or where a film grows, even where the methods agree. A rule that we built on such steps called 22 of 50 published cases of selective deposition rightly (44%), where always saying “no selectivity” gets 25. What follows comes from the same states as the rates above. The precursor's uptake is how often an empty site gains it for at least a second. Where the bound molecule stays that long, every collision is assumed to count, less any that a calculated saddle before that state turns back. Otherwise it's the collisions times the chance of its likeliest reaction that leaves its central atom there. It has a range where a product can fall back or carry that atom off, or where the whole molecule, if it ignored its neighbours, would fill most sites but leaves within a second, as the further step that uses that state up takes a second or no time. Where r²SCAN+rVV10 has a by-product leave within that second, its calculated exit is the further step, and gives no range. By our own criterion the inhibitor stays where a lone molecule takes the layer's form within 100 s at 100 Pa, and then can't return to the gas within a second. A form that loses an H to a metal, or an acidic one to a bare metallic nitride's N or a metal's adsorbed O (whose hop to the metal is assumed), stays instead unless it's over 0.2 eV uphill in free energy, with that H adsorbed or gone as H₂ at 0.1 Pa, and always where we lack the H's energy. The layer is then taken to be complete, unless heat removes one of its molecules, or takes one over the top of a scission on a metal (other than a β hydrogen's), within a second, which may only thin it, and the precursor then has no rate. Nor has it where a form that wouldn't last crosses such a top, or loses one of two fragments other than H, sooner than it returns to the gas. Otherwise, where no form stays the surface is taken to be clean, though a few molecules may still break there, and where only another form does, whose layer wasn't calculated, the precursor has no rate. A layer is full by our own cut-off on what a further molecule gains, and a missing molecule's site is as it was before the inhibitor came. Further bonds, cross-links and reactions of a molecule's leftover ligands are left out, and only a few sorts of loss were searched. A form that has given off a by-product is assumed not to return, though on a hydroxylated oxide it might, by taking a neighbouring OH's proton.", "the_inhibitor's_fate": {"oxidised Cu": {"r²SCAN+rVV10": ["stays", "stays", "stays"], "rev-vdW-DF2": ["reacts too slowly to stay", "reacts too slowly to stay", "reacts too slowly to stay"], "optB88-vdW": ["stays", "stays", "stays"], "HSE06-D3(BJ)": ["reacts too slowly to stay", "reacts too slowly to stay", "reacts too slowly to stay"]}, "SiO₂": {"r²SCAN+rVV10": ["stays", "stays", "stays"], "rev-vdW-DF2": ["stays", "stays", "stays"], "optB88-vdW": ["stays", "stays", "stays"], "HSE06-D3(BJ)": ["stays", "stays", "stays"], "ωB97M-V": ["stays", "stays", "stays"]}}, "log10_of_the_precursor's_uptake_on_oxidised Cu_over_that_on_SiO₂": {"without the inhibitor": {"r²SCAN+rVV10": [0.0, 0.0, 0.0], "rev-vdW-DF2": [0.0, 0.3, 0.7], "optB88-vdW": [0.0, 0.0, 0.0], "HSE06-D3(BJ)": [0.0, 0.0, 0.0], "spread": [0.0, 0.3, 0.7]}}, "at_250_C": {"the inhibitor": "By r²SCAN+rVV10, on oxidised Cu the inhibitor stays, and on SiO₂ it stays. On oxidised Cu one more molecule would still lower the free energy, by about 0.8 eV, so a real layer is probably denser, and may block better. On oxidised Cu each of its molecules keeps a reactive group on its Si, whose further reactions are left out. On SiO₂ one more molecule would still lower the free energy, by up to 0.5 eV, so a real layer may be denser, and may block better. On SiO₂ each of its molecules keeps a reactive group on its Si, whose further reactions are left out. By rev-vdW-DF2 and HSE06-D3(BJ), on oxidised Cu it reacts too slowly to stay.", "without the inhibitor": "By r²SCAN+rVV10, on oxidised Cu the precursor is taken up by reacting (O–H* + HfCl₄ → O–HfCl₃* + HCl), at about 10^4 s⁻¹. On SiO₂ the precursor is taken up by reacting (O–H* + HfCl₄ → O–HfCl₃* + HCl), at about 10^4 s⁻¹. Its calculated uptake is within tenfold on the two by all 4 methods. It's over 1 s⁻¹ on both by all 4 methods."}}, "run_times": {"about": "Measured hours of all the calculations that this pair draws on, most of which other records share. A card is a GPU.", "programs": ["dft", "dft", "PET-MAD-S 1.6.0", "simple-dftd3 1.7"], "r²SCAN+rVV10": {"core_hours": 767.76}, "rev-vdW-DF2": {"core_hours": 40.84}, "optB88-vdW": {"core_hours": 42.23}, "HSE06-D3(BJ)": {"core_hours": 46.46, "card_hours": 0.52}, "ωB97M-V": {"core_hours": 30.64, "card_hours": 0.32}, "searches, and other runs": {"core_hours": 589.96, "card_hours": 0.31}}}